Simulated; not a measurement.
{"formula": "Mg4TiN4", "space_group": "P-1", "property": "point defect", "of": {"defect": "Nb on Ti's site"}, "method": {"name": "DD-RSH-CAM supercell at one k-point, with the atoms held where r²SCAN left them after a search in PBEsol, and corrected for its size", "program": "VASP 6.6.1, with our DFT code for the band gap and the permittivities, and pydefect 0.10.1 for the correction", "known_error": "Seventeen donors' levels were 0.19 eV from measured ones on average, but the six deeper than 0.1 eV were 0.4 off and the worst 1.7."}, "notes": ["Charges from +1 to −1 were calculated, in a supercell of 72 atoms whose images lie 10.2 Å apart. There, at one mean-value k-point, away from Γ, VASP relaxed ten defect structures with PBEsol, and then, with r²SCAN, the best at each charge that the defect held. A relaxation stops, often at its first step in the second functional, once it is predicted to gain under 4 meV more in the first or 8 meV in the second, and that gain is counted. One that runs out of steps may have up to 50 meV left. The size correction (after Kumagai and Oba) uses a static permittivity of 11.7 to 13.0 by axis.", "Only the nearest neighbours are listed, so longer bonds may be left out.", "A shallow level's depth isn't the hybrid's own, since the model takes its mass and permittivity from the study in r²SCAN.", "The remaining notes are on the crystal's structure and ground state.", "The gap in r²SCAN is typically 20 to 30% too narrow, by our tests."], "caution": "Some of these results are doubtful; see the notes after them.", "values": {"host_band_gap_eV": 3.25, "stable_charges": [1, 0], "further_charges_may_be_stable": true, "transition_levels": [{"charges": "+1/0", "above_valence_band_eV": 3.21, "below_conduction_band_eV": 0.04, "kind": "shallow donor"}]}, "structure": {"cell": {"a": 5.424, "b": 5.443, "c": 8.218, "alpha": 70.68, "beta": 83.59, "gamma": 68.87}, "sites": [["Mg", "2i", 0.2267, 0.3235, 0.2957], ["Mg", "2i", 0.2366, 0.5549, 0.9259], ["Mg", "2i", 0.242, 0.9793, 0.0867], ["Mg", "2i", 0.2548, 0.7401, 0.5028], ["Ti", "2i", 0.2222, 0.1072, 0.7301], ["N", "2i", 0.0063, 0.9148, 0.696], ["N", "2i", 0.01, 0.309, 0.8792], ["N", "2i", 0.3404, 0.3196, 0.5267], ["N", "2i", 0.4929, 0.8088, 0.8915]], "relaxed_in": "r²SCAN", "starting_structure": "a calculated one from the Materials Project"}, "ground_state": {"method": "r²SCAN", "program": "our DFT code", "energy_above_hull_meV_per_atom": 34, "magnetic_order": "none"}, "notes_on_the_results": {"notes": ["VASP then ran DD-RSH-CAM on two of the defect's structures and on the perfect cell, with the atoms held. Those are the states that were stable in r²SCAN or might become so, with any other spin that lay lowest in PBEsol but that neither of the two could hold, and the hybrid hasn't tested any other charge. The valence-band top is the perfect cell's highest level, moved by r²SCAN's step from its k-point to the true top, and the gap of 3.3 eV is DD-RSH-CAM's by our DFT code. DD-RSH-CAM's share of exact exchange falls from 100% at short range to 19% at long range, which is the inverse of the crystal's electronic permittivity, and is half way between at 0.4 Å. Where a band edge is made of d levels whose shell isn't full, DD-RSH-CAM's gap can be far too wide: by 1 to 3 eV in the monoxides from MnO to NiO (Liu et al., 2020, J. Phys.: Condens. Matter 32, 015502). In our tests it is 0.7 eV too wide in TiO₂, whose shell is empty, and in LiCoO₂, whose cobalt has no moment, it is 6.5 eV where HSE06 gives 4.2.", "As the Fermi level rises through the gap, the defect's charge goes from +1 to 0. (+1/0) is shallow: no deeper state of its electron was found, and a hydrogen-like model with a calculated band mass of 0.48 free-electron masses binds it by roughly 0.043 eV. No negative state was found to be stable in the gap.", "Counting from the valence-band top, the study from r²SCAN's energies, in HSE06's gap of 2.8 eV, has (+1/0) shallow, about 0.043 eV from the conduction-band bottom by a hydrogen-like model.", "At a charge of +1, it has 4 N at 1.94 to 1.99 Å, where Ti had 4 N at 1.89 to 1.96 Å.", "In DD-RSH-CAM some of the charge is in a band at a charge of 0, so that state is left out.", "Where Nb has a partly filled d or f shell, its levels are less sure, since its structures and spins come from semilocal functionals, and a hybrid too can misplace such a shell. At a charge of −1 the extra electrons spread widely from each of the search's usual starting structures that settled in PBEsol, whose conduction band lies too low. So four distorted starting structures were relaxed again at a k-point where that band lies 0.61 eV higher. None gave a settled structure with those electrons localised in the gap. A DX centre isn't ruled out.", "These further numbers aren't settled. A state at a charge of 0 isn't counted, since some of the charge is in a band. If it is counted, then by DD-RSH-CAM's own states, at +1 and 0, (+1/0) lies 0.15 eV below the conduction-band bottom. The energy of so spread an electron depends on the cell. At its one k-point, the perfect crystal's lowest empty level lies 0.48 eV above the conduction-band bottom, and the electron gains up to 0.35 eV by exchange with itself."]}, "run_times": {"this_property": ["Our DFT code, r²SCAN DFPT permittivity and Born charges with their ground state (18 atoms, 75 k-points, further k-points of its own for the field's response): 27 s on 16 vCPUs (AMD EPYC).", "Our DFT code, RPA@r²SCAN dielectric matrix at one q-point with its ground state (18 atoms, 4 k-points, 891 empty bands, 150 eV screening cutoff): 24 s on 16 vCPUs (Intel Xeon).", "Our DFT code, DD-RSH-CAM single point (18 atoms, 60 k-points): 95 s on 16 vCPUs (Intel Xeon).", "Our DFT code, DD-RSH-CAM's screened stand-in single point with band energies (18 atoms, 60 k-points, bands at 1 k-point): 3.0 min on 16 vCPUs (Intel Xeon).", "Our DFT code, r²SCAN single point (18 atoms, 60 k-points): 14 s on 4 vCPUs (Intel Xeon 6975P-C).", "Our DFT code, HSE06 single point with band energies (18 atoms, 60 k-points, bands at 1 k-point): 93 s on 16 vCPUs (Intel Xeon).", "Our DFT code, r²SCAN single point with band energies (18 atoms, 120 k-points, bands at 4 k-points): 26 s on 4 vCPUs (Intel Xeon Platinum 8488C).", "Our DFT code, r²SCAN DFPT Γ-point phonons, permittivity and Born charges with their ground state (18 atoms, 75 k-points, further k-points of its own for the field's response): 61 s on 16 vCPUs (AMD EPYC).", "pydefect, finite-size charge corrections, 10 runs: 2 to 4 s each on 4 vCPUs (AMD EPYC), summing to 33 s.", "Its runs, timed or not, include those on the perfect crystal, and the semilocal search for the defect's structures."]}}